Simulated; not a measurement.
{"material": "amorphous Sn₄₀Ga₂₇In₂₄Zn₉ oxide", "family": "amorphous oxide semiconductors", "design": {"base": "Sn", "second": "Ga", "second_percent": 27, "third": "In", "third_percent": 24, "fourth": "Zn", "fourth_percent": 9}, "nominal_atomic_percent": {"Ga": 10.17, "In": 9.04, "O": 62.34, "Sn": 15.07, "Zn": 3.39}, "method": "One cell of this glass, which learned potentials quenched from the melt and DFT then relaxed. One cell's values scatter about the glass's. Springs kept the hot anions from pairing. So fast a quench leaves more disorder than a real glass has, and the composition may really crystallise or unmix. VASP then calculated the cells in r²SCAN+rVV10 at one k-point, without spin. A cell counts as relaxed if no force is over 0.15 eV/Å. A learned potential proposes how the ions follow a strain or a field, and directions in which it slides are pinned. That can leave one cell's modulus a fifth too high. The moduli are Voigt's averages, an upper bound. Neighbours are counted within 1.32 times the cation's usual distance to its three nearest anions, and their means are over the cations. The mean bond length averages each kind of bond's median. The formation energy is from the elements' crystals and molecules, whose runs had their own cutoff and k-meshes, with no correction. The electrons' responses are plain r²SCAN's. ε∞ is from our DFT code, by perturbation theory on a 3×3×3 mesh, with the cells as VASP had relaxed them. The ions' part of κ is VASP's, with Born charges from a finite field at one k-point. The spectrum is VASP's, of independent electrons on a 3×3×3 mesh, with the empty bands raised by HSE06's shift. Tauc's line is fitted where α is 30,000 to 200,000 per cm, and no gap is given where it ends well below the cells' lowest transitions. The index is at 633 nm, from our DFT code's ε∞, with that spectrum's dispersion.", "check_against_measurements": {"summary": "Against measurements on dense films and bulk glasses of oxides and oxynitrides, this method's mean error, and its root-mean-square error in a change, were: density 1% low and 5% (45 cases); Young's modulus 18% low and 21% (29 cases); index 1% high and 3% (34 cases); dielectric constant κ 3% low and 37% (76 cases); Tauc gap 13% low and 23% (31 cases, and 1 with no value). Over amorphous materials of all sorts, they were 1% high and 2% for 50 bond lengths, and 1% high and 13% for 53 coordination numbers. No formation energy or thermal conductivity was compared. Those cases had ε∞ from VASP's finite field at one k-point, so the index and κ with our DFT code's ε∞ haven't been compared with measurements.", "properties": {"density": {"bar": "met", "least_change_taken_as_resolved": "12%"}, "Young's modulus": {"bar": "missed, with an error in a change of 21% (23% among films), against a bar of 11% and 64% for predicting no change", "least_change_taken_as_resolved": "26%"}, "refractive index": {"bar": "missed, with an error in a change of 4.1% among films, against a bar of 3.5% and 19% for predicting no change", "least_change_taken_as_resolved": "7%"}, "dielectric constant κ": {"bar": "missed, with an error in a change of 37% (45% among films), against a bar of 15% and 90% for predicting no change", "least_change_taken_as_resolved": "57%"}, "mean bond length": {"bar": "missed, with an error in a change of 2.7% among films, against a bar of 2% and 22% for predicting no change", "least_change_taken_as_resolved": "4%"}, "mean coordination number": {"bar": "missed, with an error in a change of 13% (15% among films), against a bar of 10% and 69% for predicting no change", "least_change_taken_as_resolved": "17%"}}}, "atoms_in_the_cell": {"Ga": 9, "In": 9, "O": 61, "Sn": 15, "Zn": 4}, "density_g_per_cm3": 6.277, "youngs_modulus_gpa": 111.68, "mean_coordination": 5.378, "mean_bond_length_angstrom": 2.048, "formation_energy_ev_per_atom": -1.815, "static_dielectric_constant": 14.277, "refractive_index": 2.088, "bulk_modulus_gpa": 99.172, "shear_modulus_gpa": 42.551, "electronic_dielectric_constant": 4.151, "hse06_gap_between_levels_at_gamma_ev": 2.32, "failures": [], "structure_from_the_learned_potential": {"cubic_cell_side_angstrom": 10.753, "positions_angstrom": {"Ga": [[5.864, 6.01, 4.666], [8.705, 9.184, 1.58], [4.296, 4.803, 9.932], [9.326, 4.411, 0.635], [0.032, 5.932, 3.316], [1.157, 9.027, 8.586], [0.896, 8.066, 0.863], [7.033, 8.31, 6.794], [0.204, 0.29, 1.004]], "In": [[1.129, 7.038, 6.265], [4.399, 1.194, 2.976], [6.497, 10.047, 9.523], [4.035, 7.686, 8.751], [2.347, 2.338, 0.712], [3.736, 9.196, 5.85], [6.517, 9.336, 3.657], [10.576, 1.704, 3.719], [10.316, 1.845, 9.238]], "O": [[2.707, 4.192, 10.638], [5.238, 3.417, 10.613], [8.556, 3.877, 5.716], [2.449, 8.233, 7.42], [10.558, 3.813, 10.135], [4.629, 9.345, 9.908], [8.696, 2.225, 3.095], [5.712, 4.868, 6.132], [1.103, 5.24, 7.555], [2.5, 8.265, 4.378], [9.523, 5.044, 2.354], [0.736, 6.391, 0.085], [3.709, 2.921, 5.431], [0.637, 1.933, 1.872], [6.912, 4.861, 3.627], [1.63, 9.745, 1.765], [0.208, 7.667, 2.673], [10.618, 7.65, 8.405], [8.301, 1.922, 8.274], [10.575, 5.889, 5.138], [6.697, 5.851, 1.248], [4.608, 2.823, 7.923], [8.953, 5.957, 10.354], [7.851, 3.331, 0.556], [1.237, 0.986, 10.28], [10.139, 9.085, 0.317], [3.259, 2.879, 2.641], [7.327, 10.44, 2.044], [5.23, 7.791, 4.49], [7.591, 8.518, 10.601], [7.277, 9.738, 5.567], [6.747, 4.538, 8.761], [0.165, 10.484, 8.163], [2.083, 8.738, 10.115], [7.388, 6.786, 5.681], [4.994, 6.54, 10.22], [4.641, 9.166, 2.356], [2.932, 0.222, 6.8], [3.771, 0.761, 1.066], [8.025, 8.061, 2.871], [4.718, 0.09, 4.719], [0.811, 3.343, 4.692], [0.472, 2.353, 7.318], [6.598, 1.855, 5.659], [9.619, 0.887, 5.66], [5.999, 0.667, 7.835], [7.351, 7.027, 8.231], [2.888, 7.431, 1.324], [3.682, 5.584, 8.363], [10.027, 10.344, 2.684], [9.397, 4.952, 7.754], [6.167, 2.347, 2.666], [4.351, 5.526, 3.447], [7.994, 9.641, 8.027], [1.371, 0.443, 4.455], [2.756, 5.469, 5.58], [1.692, 5.342, 2.827], [6.542, 1.083, 10.515], [0.377, 9.039, 5.697], [9.314, 0.863, 0.205], [5.199, 8.527, 7.198]], "Sn": [[7.376, 3.069, 4.294], [4.633, 1.355, 6.451], [6.463, 2.58, 9.162], [2.678, 4.128, 4.038], [10.666, 5.686, 9.161], [3.79, 7.415, 3.073], [7.029, 6.529, 10.181], [3.89, 4.407, 6.847], [0.781, 0.454, 6.411], [7.911, 0.578, 6.736], [7.569, 5.278, 7.062], [10.591, 4.075, 6.327], [0.745, 9.342, 3.726], [7.781, 1.499, 1.364], [3.446, 9.573, 0.733]], "Zn": [[7.975, 6.21, 2.629], [2.175, 5.562, 1.005], [6.097, 4.059, 1.528], [9.188, 8.674, 9.301]]}}, "structure_relaxed_by_dft": {"cubic_cell_side_angstrom": 10.737, "positions_angstrom": {"Ga": [[5.864, 6.002, 4.667], [8.688, 9.167, 1.574], [4.29, 4.804, 9.915], [9.3, 4.388, 0.632], [0.037, 5.921, 3.314], [1.155, 9.024, 8.571], [0.9, 8.045, 0.862], [7.036, 8.302, 6.787], [0.209, 0.278, 0.994]], "In": [[1.122, 7.027, 6.267], [4.378, 1.192, 2.975], [6.485, 10.031, 9.499], [4.027, 7.684, 8.743], [2.352, 2.332, 0.679], [3.733, 9.182, 5.843], [6.497, 9.328, 3.655], [10.57, 1.706, 3.696], [10.301, 1.826, 9.219]], "O": [[2.676, 4.186, 10.577], [5.21, 3.411, 10.623], [8.542, 3.862, 5.713], [2.451, 8.231, 7.402], [10.543, 3.79, 10.115], [4.629, 9.329, 9.906], [8.689, 2.227, 3.078], [5.693, 4.87, 6.144], [1.117, 5.212, 7.537], [2.487, 8.254, 4.367], [9.515, 5.018, 2.355], [0.737, 6.369, 0.085], [3.703, 2.913, 5.418], [0.655, 1.934, 1.853], [6.903, 4.844, 3.621], [1.634, 9.732, 1.78], [0.187, 7.661, 2.667], [10.615, 7.624, 8.382], [8.284, 1.921, 8.269], [10.551, 5.881, 5.139], [6.691, 5.844, 1.259], [4.597, 2.823, 7.922], [8.942, 5.943, 10.338], [7.81, 3.321, 0.532], [1.246, 0.964, 10.244], [10.138, 9.087, 0.307], [3.271, 2.892, 2.609], [7.308, 10.424, 2.042], [5.21, 7.779, 4.506], [7.589, 8.514, 10.595], [7.275, 9.732, 5.549], [6.737, 4.532, 8.759], [0.136, 10.472, 8.143], [2.086, 8.73, 10.099], [7.4, 6.774, 5.674], [4.986, 6.542, 10.221], [4.64, 9.139, 2.356], [2.917, 0.232, 6.796], [3.762, 0.756, 1.062], [8.009, 8.049, 2.883], [4.707, 0.089, 4.715], [0.821, 3.348, 4.67], [0.481, 2.352, 7.299], [6.582, 1.858, 5.657], [9.604, 0.903, 5.642], [5.984, 0.655, 7.821], [7.34, 7.019, 8.23], [2.882, 7.42, 1.321], [3.683, 5.598, 8.345], [10.005, 10.336, 2.687], [9.385, 4.946, 7.745], [6.152, 2.33, 2.674], [4.366, 5.504, 3.423], [7.997, 9.629, 8.01], [1.384, 0.443, 4.439], [2.765, 5.48, 5.558], [1.717, 5.369, 2.831], [6.52, 1.073, 10.505], [0.368, 9.033, 5.689], [9.297, 0.87, 0.209], [5.199, 8.524, 7.197]], "Sn": [[7.369, 3.054, 4.287], [4.623, 1.355, 6.45], [6.459, 2.587, 9.182], [2.687, 4.122, 4.023], [10.661, 5.659, 9.148], [3.777, 7.39, 3.076], [7.021, 6.532, 10.184], [3.867, 4.401, 6.842], [0.779, 0.458, 6.395], [7.901, 0.582, 6.723], [7.556, 5.271, 7.063], [10.572, 4.065, 6.308], [0.737, 9.33, 3.72], [7.758, 1.497, 1.363], [3.445, 9.554, 0.74]], "Zn": [[7.977, 6.2, 2.637], [2.182, 5.539, 0.998], [6.041, 4.068, 1.569], [9.183, 8.659, 9.278]]}}, "run_times": ["r²SCAN response to a field in our DFT code, 4 runs (98 to 101 atoms): 33 to 35 s each on one H100."]}